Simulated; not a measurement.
{"formula": "Sr2AuSn3", "space_group": "Cm", "property": "orbital make-up of the electronic states", "method": {"name": "r²SCAN, with Löwdin's projections of the states", "program": "our DFT code", "known_error": "In our tests on 61 crystals, our DFT code and VASP agreed within 0.05 eV on a centre and 1 point on a share nine times in ten, but another choice of orbitals often changes a share by 10 to 60% of itself, and typically moves a centre by 0.1 eV, or by 0.3 for an early metal's d and 0.7 for a metal's p."}, "notes": ["Our DFT code projects the states on free atoms' orbitals, made orthogonal by Löwdin's method, and our own script averages over energy, so counts and shares are approximate.", "A shell's centre is the mean energy of the middle 80% of its filled states, over all its element's atoms, and its marks are the means around their 10% and 90% points. Its count includes its share of the bonds, so a formally empty shell has one too.", "Energies are from the Fermi level, and states are counted down to −12 eV, or −17 for Sn 5s and Sn 5p. A shell may have gaps between its marks, so its centre is a mean and needn't be a level. Weight in a distant band can pull a mark far out, and the centre too.", "Densities of states are of both spins, and are converged to about 5%, except beside narrow peaks and in dips. Those at the Fermi level are averaged over about 0.1 eV, so beside a steep edge they take in its tail.", "The rest of the states lies in shells that aren't named, such as most elements' outer s, or in no orbital, as between the atoms. Most metals' empty p shells aren't projected on, so their neighbours' counts and shares take in part of that weight.", "The empty d shell of Sr is projected on for the shares, and not for the counts.", "The d shell of Sr is wide enough to take in part of the neighbours' states, so its weight at the Fermi level can be too high.", "These states are calculated without spin–orbit coupling, which would split Au 5d and Sn 5p."], "structure": {"cell": {"a": 11.718, "b": 4.952, "c": 7.854, "beta": 131.42}, "sites": [["Sr", "2a", 0, 0, 0], ["Sr", "2a", 0.1131, 0, 0.6103], ["Au", "2a", 0.386, 0, 0.5778], ["Sn", "2a", 0.3922, 0, 0.2124], ["Sn", "2a", 0.6927, 0, 0.9837], ["Sn", "2a", 0.7316, 0, 0.4104]], "relaxed_in": "r²SCAN", "starting_structure": "a calculated one from the Alexandria database"}, "values": {"filled_shells": {"Au 5d": {"electrons_per_atom": 9.7, "centre_eV": -4.81, "lower_mark_eV": -5.5, "upper_mark_eV": -3.8}, "Sn 5s": {"electrons_per_atom": 1.6, "centre_eV": -7.39, "lower_mark_eV": -9.6, "upper_mark_eV": -2.5}, "Sn 5p": {"electrons_per_atom": 3.1, "centre_eV": -2.68, "lower_mark_eV": -6.3, "upper_mark_eV": -0.5}}, "states_at_the_fermi_level_per_eV_per_atom": 0.51, "mean_states_per_eV_per_atom_in_ranges_from_the_fermi_level": {"−1.5 to 0 eV": 0.43, "−0.3 to 0 eV": 0.55, "0 to 0.3 eV": 0.43, "0 to 1.5 eV": 0.51}, "shares_at_the_fermi_level_percent": {"Sn 5p": 49, "Sr 4d": 31, "Sn 5s": 8, "Au 5d": 3, "the rest": 10}, "states_at_the_fermi_level_per_eV_per_atom_of_its_element": {"Sr 4d": 0.47, "Au 5d": 0.082, "Sn 5s": 0.078, "Sn 5p": 0.5}}, "ground_state": {"method": "r²SCAN", "program": "our DFT code", "energy_above_hull_meV_per_atom": 86, "magnetic_order": "none"}, "notes_on_the_results": {"notes": ["Within 1.5 eV of the Fermi level the density of states, per eV and atom and averaged over about 0.1 eV, is highest (0.65) at +1.30 eV. Within 1.5 eV of the Fermi level it is lowest (0.23) at the lower end of that range.", "The remaining notes are on the crystal's structure and ground state.", "Another structure of this formula, one from Alexandria in space group Fmmm, lies 55 meV per atom below the crystal."]}, "run_times": {"this_property": ["Our DFT code, r²SCAN single point with density of states, 2 runs (6 atoms, 8×8×8 k-mesh, 15×15×15 k-mesh for the density of states): 2.1 to 2.6 min each on 16 vCPUs (Intel Xeon).", "Of these, the runs added for the analysis of the shells (methods run: r²SCAN) used 41 vCPU-minutes.", "Of these, the runs added for the analysis of the Fermi level (methods run: r²SCAN) used 33 vCPU-minutes.", "A calculation may also rest on runs that weren't added for it."]}}